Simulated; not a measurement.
{"formula": "Sr2MnTe2F2", "space_group": "P-4m2", "property": "band gap", "method": {"name": "HSE06, without phonons or spin–orbit coupling, but for the values that name the coupling", "program": "dft", "known_error": "We have no test on such magnets, and in our tests on 44 magnetic insulators of 3d metals HSE06 missed the measured gap by 0.7 eV on average."}, "notes": ["Whether the gap is direct is judged in the zone of the magnetic cell, which is twice as large as the crystal's primitive cell and folds its bands.", "Excitations within a partly filled d shell can absorb light far below this gap.", "That is with the moments along c, and is only an estimate, since a magnet's band edges may be other states in the two methods.", "The remaining notes are on the crystal's structure and ground state.", "r²SCAN can choose the wrong magnetic order, or give one to a crystal that really has none."], "structure": {"cell": {"a": 4.254, "c": 9.516}, "sites": [["Sr", "2g", 0, 0.5, 0.3603], ["Mn", "1a", 0, 0, 0], ["Te", "2g", 0, 0.5, 0.8216], ["F", "1c", 0.5, 0.5, 0.5], ["F", "1d", 0, 0, 0.5]], "relaxed_in": "r²SCAN", "starting_structure": "a calculated one from the Open Quantum Materials Database"}, "values": {"band_gap_eV": 2.6, "gap_type": "indirect", "least_direct_gap_eV": 2.93, "band_gap_with_spin_orbit_eV": 2.57}, "ground_state": {"method": "r²SCAN", "program": "dft", "energy_above_hull_meV_per_atom": 5, "band_gap_eV": 1.95, "band_gap_with_spin_orbit_eV": 1.92, "magnetic_order": "antiferromagnetic"}, "notes_on_the_results": {"notes": ["The gap with spin–orbit coupling is HSE06's, less the 0.03 eV that the coupling takes from the gap in r²SCAN on this structure."]}, "run_times": {"this_property": ["HSE06 single point with band energies (14 atoms, 32 k-points, bands at 3 k-points, spin-polarised): 45 s on 16 vCPUs (AMD EPYC)."]}}